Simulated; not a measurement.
{"film": "amorphous InGaZnO₄ of low density (5.24 g/cm³)", "defect": "two H in an oxygen vacancy", "series": "Pairs of H in oxygen vacancies in amorphous InGaZnO₄ of low density (5.24 g/cm³), from site to site", "method": "Plane-wave PAW DFT in our DFT code, at the one k-point (¼, ¼, ¼) and at the film's own fixed lattice. r²SCAN found the structures, with the middle of a smooth cutoff at 330 eV in the searches and then at 540 eV. HSE06, DD-PBE0 and HISS are single points at those structures, at 510 eV. DD-PBE0 has 1/ε∞ = 0.307 of exact exchange, by the film's calculated ε∞, and HISS is a double range-separated hybrid. An even number of electrons was relaxed without spin, and then tested for a lower magnetic state in r²SCAN, but in the hybrids only at saddles with a narrow gap. \"HSE06, relaxed\" is no single point, but has each structure converged again in HSE06. At each charge DFT relaxed starting structures about the site, and for a full shell that stayed there a learned potential proposed more. The lowest form at the site was taken, which needn't be the lowest in the cell. Where hops were searched, it then settled, step by step, into any lower minimum that it reaches with its electrons kept, either over less than 0.2 eV or, if that minimum is no hop away, by a way no higher than its lowest hop. Values are for the settled form unless they say otherwise. At charge 0 only forms with both H on metals were searched, and others may lie lower. At +2, which was searched less widely, the pair is H₂, or one H on metal with a hydroxyl near it. A formation energy has the Fermi level at the conduction edge, counts O from ½O₂ and H from ½H₂ at rest, and has Kumagai and Oba's correction for a charge's images. A level (q/q′) is the Fermi level at which those charges tie. Levels are counted from the same method's conduction edge in the perfect cell, with its atoms at rest, so a negative one is in the gap and a positive one in the band. That edge is at Γ, from a 2×2×2 mesh. Electrons that spread over more than a quarter of the atoms are the band's, and give no value. Atoms' shares and charges, lengths and harmonic wavenumbers are r²SCAN's. A free energy adds the ideal gas and three modes for each atom that comes or goes, and no other change in the film's vibrations or edges. To see whether the glass itself had relaxed, each full shell's form was undone, with any missing O put back in the best of up to 25 holes. A form one hop away wasn't, and may include such a gain. It's the end of one of the lowest few hops, and others may end lower. In, Ga and Zn count as bonded to O within 2.65, 2.35 and 2.5 Å, and to H within 2.45, 2.2 and 2.25. A bond to O is broken or made if it passes that by 0.15 Å on both sides. Coordinates are in Å from the O, the vacant site, the H or the middle of two H.", "film's_making": "The film is modelled by 8 cubic, periodic and stoichiometric cells of 168 atoms, with no surface and no hydrogen of their own. A learned potential cooled each from a melt, at 10 K/ps from 1,900 to 700 K, in a swollen box that it then released, which left it less dense, with wider voids. r²SCAN relaxed the cells to zero pressure, though a cube keeps a shear stress of about 1 GPa, and aged them: it put a vacancy (neutral, and +2) or a proton at each O, or a hydride beside each metal atom, relaxed, undid that and relaxed again, and kept any form that was over 0.04 eV lower with no O–O or metal–metal bond. A wider search can still find lower ones. A sputtered or ALD film isn't made so, and its structure may differ.", "known_errors": "At 34 sites r²SCAN's search was repeated with twice the effort and another seed. Of their 60 forms, 49 kept their energy within 0.05 eV. Seven came out lower, by up to 0.4 eV (about 30% of r²SCAN's gap), and four higher, by up to 0.75. Forms in five compositions were relaxed again in cells eight times as large, in r²SCAN at the lower cutoff and with no new search. Some bare vacancies then gave their electrons to the band, and fell by 0.4 to 1.5 eV (30% of r²SCAN's gap or more), so the small cell can hold forms that a film wouldn't. They were all three neutral ones whose filled level lay within 0.3 eV of the conduction edge, three of 13 from there to 0.7, and seven of nine at +1 within 0.6, but none of 13 deeper forms. With electrons kept at the defect, 39 levels moved by 0.05 eV (root mean square; 4% of that gap), and 81 formation energies by 0.06, but 20 others, in which more than five atoms move over 0.5 Å, by 0.18 (15%). At the same structures, 16 r²SCAN levels differed in VASP by 0.04 eV, and 40 formation energies by 0.07 (root mean squares; 3 and 5% of the gap). From each method's conduction edge, 29 levels lay on average 0.57 eV higher in r²SCAN than in the RPA with G₀W₀'s edge, and 0.40 higher in HSE06 (19 and 14% of G₀W₀'s gap). DD-PBE0's and HISS's differed from the RPA's by 2 and 5% of it (root mean squares), though their gaps are 17% wider.", "lab_check": "We found no measured thermodynamic level or formation energy of this defect in an amorphous film, so those and their trends with composition are unchecked. HSE06's gap of amorphous InGaZnO₄ is 21% under measured ones, and DD-PBE0's and HISS's are 8 to 9% over.", "cell": {"atoms": "In24 Ga24 Zn24 O96", "side_Å": 13.5, "film's_density_g/cm³": 5.24}, "site": "cell 4, site 124 (In2Zn2), an O that was chosen at random, apart from its cell's others", "that_O_in_the_perfect_film": {"its_metals_(and_how_many_O_each_has)": "Zn at 2.02 Å (4 O), Zn at 2.04 Å (5 O), In at 2.22 Å (6 O), In at 2.23 Å (5 O)", "Bader_charge_e": -1.29, "electron's_potential_energy_over_the_mean_at_O_eV": -0.18, "atoms_within_3.5_Å_xyz": "O 0.00 0.00 0.00; Zn 0.07 -0.85 -1.83; Zn 0.39 1.92 0.54; In -2.03 0.01 0.91; In 1.30 -0.87 1.59; O -1.30 1.99 1.61; O 1.64 1.22 2.11; O -0.51 -1.20 2.68; O -2.11 -2.16 0.64; O 0.88 -2.87 1.02; O 2.22 2.32 -0.26; O 1.26 0.14 -3.02; O 0.17 -2.80 -1.94; O -1.70 -1.09 -2.75; Ga -0.81 -2.84 1.74; O -3.36 0.46 -0.67"}, "cell's_gap_eV": {"r²SCAN": 1.56, "HSE06": 2.66, "DD-PBE0": 3.91, "HISS": 3.53, "HSE06, relaxed": 2.73}, "calculated_static_permittivity_in_the_correction": 10.0, "charges": [{"charge": "+2", "starting_structures": "31, of which 2 went to another place or bonding", "hydrogen_is": "one H on metal and a hydroxyl", "hydrogen": [{"nearest_O_Å": 2.747, "its_metals": "Zn at 1.63 Å (3 O), Zn at 2.13 Å (4 O), In at 2.21 Å (4 O)", "other_H_Å": 4.04, "Bader_charge_e": -0.46}, {"nearest_O_Å": 0.993, "next_O_Å": 1.75, "between_those_O_Å": 2.72, "nearest_O's_metals": "Ga at 1.88 Å (4 O), In at 2.15 Å (5 O)", "other_H_Å": 4.04, "Bader_charge_e": 0.62}], "from_the_chosen_site_Å": 1.76, "film's_change": {"furthest_move": "In by 1.81 Å", "move_over_0.5_Å": "2 In, 2 Zn and 5 O", "bonds_broken": "3 In–O, 1 Ga–O and 2 Zn–O", "bonds_made": "3 In–O, 1 Ga–O and 3 Zn–O"}, "atoms_within_3.5_Å_xyz": "O 0.52 1.40 -0.43; Zn -1.10 1.09 0.64; O -0.09 0.06 2.02; H -1.89 -0.63 -0.33; H 1.89 0.63 0.33; In 0.94 0.52 -2.22; O 0.98 -2.33 -0.25; In 0.09 -2.07 1.73; O 2.63 0.05 0.64; Zn -1.67 -1.39 -1.75; Ga 2.62 -1.53 -0.38; O -0.47 -0.64 -3.17; Zn 0.60 3.31 -0.11; O 2.60 -0.74 -2.07; O -2.88 1.12 1.54; O -1.59 3.11 0.06", "H's_wavenumbers_cm⁻¹": [3171, 1497, 1232, 805, 690, 553], "formation_energy_eV": {"r²SCAN": 2.61, "HSE06": 2.98, "DD-PBE0": 4.03, "HISS": 3.82, "HSE06, relaxed": 3.07}, "of_which_the_images'_correction_in_r²SCAN_eV": 0.47, "to_add_for_a_free_energy_eV": {"note": "Those two gases can't be in equilibrium together. In H₂, water sets a far lower potential for O, which wasn't calculated."}}, {"charge": "+1", "starting_structures": "2, of which 1 trapped their charge elsewhere in the film and 1 gave electrons to the conduction band", "no_form": "r²SCAN found none here, and the hybrids weren't tried."}, {"charge": "0", "starting_structures": "39", "hydrogen_is": "two H on metals", "hydrogen": [{"nearest_O_Å": 2.532, "its_metals": "In at 1.92 Å (5 O), In at 2.17 Å (5 O)", "other_H_Å": 2.741, "Bader_charge_e": -0.5}, {"nearest_O_Å": 2.867, "its_metals": "Zn at 1.72 Å (3 O), In at 1.93 Å (4 O)", "other_H_Å": 2.741, "Bader_charge_e": -0.45}], "from_the_chosen_site_Å": 0.59, "film's_change": {"furthest_move": "O by 1.27 Å", "move_over_0.5_Å": "4 O, 3 Zn and 1 In", "bonds_broken": "1 In–O and 2 Zn–O", "bonds_made": "4 In–O and 3 Zn–O"}, "atoms_within_3.5_Å_xyz": "H 1.09 0.03 0.83; H -1.09 -0.03 -0.83; Zn 0.18 2.25 0.54; Zn -0.57 -0.87 -2.25; In -2.55 0.00 0.43; O -1.57 1.76 1.35; In 1.31 -1.54 1.90; O -0.81 -1.41 2.41; O 1.83 2.27 -0.61; O 0.44 -3.09 0.73; In 2.97 1.10 0.91; O 0.79 0.01 -3.30; O -2.57 -2.20 0.31; O 1.53 2.28 2.08; Ga -1.27 -2.91 1.38; In 2.30 1.18 -2.34", "H's_wavenumbers_cm⁻¹": [1398, 1239, 897, 810, 640, 559], "formation_energy_eV": {"r²SCAN": 3.65, "HSE06": 3.66, "DD-PBE0": 3.75, "HISS": 4.03, "HSE06, relaxed": 3.66}, "to_add_for_a_free_energy_eV": {"note": "Those two gases can't be in equilibrium together. In H₂, water sets a far lower potential for O, which wasn't calculated."}}], "level_(+2/0)_from_the_conduction_edge_eV": {"r²SCAN": 0.52, "HSE06": 0.34, "DD-PBE0": -0.14, "HISS": 0.1, "HSE06, relaxed": 0.29}, "stable_charge_at_the_conduction_edge,_before_any_hop": {"r²SCAN": "+2", "HSE06": "+2", "DD-PBE0": "0", "HISS": "+2", "HSE06, relaxed": "+2"}, "those_methods_agree_on_it": false, "formation_energy_of_this_site's_vacancy_with_no_H,_before_any_settling_elsewhere,_by_charge_eV": {"+2": {"r²SCAN": 3.72, "HSE06": 4.04, "DD-PBE0": 5.19, "HISS": 5.05, "HSE06, relaxed": 4.11}, "0": {"r²SCAN": 4.01, "HSE06": 3.85, "DD-PBE0": 3.93, "HISS": 4.23, "HSE06, relaxed": 3.84}}, "energy_of_filling_it_from_H₂,_for_each_H,_with_electrons_at_the_conduction_edge_eV": {"from charge 0 to 0": {"r²SCAN": -0.18, "HSE06": -0.1, "DD-PBE0": -0.09, "HISS": -0.1, "HSE06, relaxed": -0.09}, "from charge +2 to 0": {"r²SCAN": -0.04, "HSE06": -0.19, "DD-PBE0": -0.72, "HISS": -0.51, "HSE06, relaxed": -0.22}}, "notes": ["At charge 0, the film doesn't go back once the defect is undone, but in r²SCAN stays 0.30 eV over where it began."], "note_on_the_runs": "A run of rough relaxations has up to four, with the time of all and the steps of the longest.", "run_times": ["rough r²SCAN relaxations of a search, in our DFT code, 35 runs (168 to 169 atoms): 81 to 926 s each on 8 vCPUs (AMD EPYC).", "relaxations with a learned potential, and not DFT, 2 runs (169 atoms): 6 to 8 s each on one shared H100.", "r²SCAN relaxation and single point, in our DFT code, 3 runs (168 to 169 atoms): 232 to 296 s each on 8 vCPUs (AMD EPYC).", "single points in HSE06, DD-PBE0, HISS, with the search for lower states, in our DFT code, 2 runs (169 atoms): 39 to 41 s each on one H200.", "HSE06 relaxation and single point, in our DFT code, 2 runs (169 atoms): 21 to 23 s each on one H200.", "r²SCAN force constants by finite differences, in our DFT code, 3 runs (168 to 169 atoms): 287 to 871 s each on 8 vCPUs (AMD EPYC).", "the molecule O₂ in each method, in our DFT code (2 atoms): 46 s on one H200.", "the molecule H₂ in each method, in our DFT code (2 atoms): 47 s on one H200.", "rough r²SCAN relaxations of a search, in our DFT code (168 atoms): 11 s on one H200.", "r²SCAN relaxation and single point, in our DFT code (168 atoms): 18 s on one H200.", "single points in HSE06, DD-PBE0, HISS, with the search for lower states, in our DFT code (168 atoms): 43 s on one H100.", "HSE06 relaxation and single point, in our DFT code (168 atoms): 23 s on one H100.", "single points in r²SCAN, HSE06, DD-PBE0, HISS, with the search for lower states, in our DFT code (168 atoms): 125 s on one H200.", "single points in HSE06, with the search for lower states, in our DFT code (168 atoms): 43 s on one H100."]}